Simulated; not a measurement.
{"series": "Guests making the same hops into vacancies of amorphous W₆₄B₂₀N₁₆, in which only the guest changes", "guest": "Pd", "host": "amorphous W₆₄B₂₀N₁₆", "what": "One Pd atom on a site of W, hopping into a vacancy of that site's element beside it. A real glass needn't diffuse by vacancies, which can close up, above all when it's warm.", "method": "Plane-wave PAW DFT in our DFT code, in neutral cells at the host's own lattice, with a Gaussian smearing of 0.1 eV and no vibrational terms. r²SCAN relaxed the atoms to about 0.025 eV/Å, and ran climbing-image elastic bands to 0.06, at the one k-point (¼, ¼, ¼) and without the program's default test that a top has only one unstable direction. Its energies are single points with a search for lower electronic states, on a shifted 2×2×2 mesh, with a smooth cutoff centred on 510 eV, and are extrapolated to no smearing. PBEsol and RPBE have the same structures, scaled to the host's volume in that functional, with no relaxation or search of their own, so a very low barrier can come out negative. They start from r²SCAN's state, or for a foreign guest from V to Ni afresh, with a moment on it.", "search": "The learned potential PET-MAD-S 1.6 tried 24 random vacancies, each with up to three of its nearest like atoms. 24 stayed open at both ends of a hop with a barrier, and each took its easiest such hop. r²SCAN ran 12 of them for the host's own atom, and these are among those that it confirmed. So they aren't a fair sample of all its sites, and probably favour that atom over a guest. A guest starts from that atom's band. The potential also relaxed three bowed paths for it, and r²SCAN ran the lowest that went another way, if that was about as low. Other neighbours' hops, and the vacancy's way back round the guest, weren't tried.", "definitions": "The substitution energy is that of exchanging a host atom for the guest, with both elements as reservoirs. It and the binding count from any lower state to which the host relaxed once its atom was put back (host_settled_by_eV). A vacancy's formation energy is against its own element too. The binding is positive where the guest makes the vacancy cheaper to form. The barrier is the path's top over its start. The activation over the host's own atom is the guest's barrier, less that atom's on the same hop and less the binding. An element's reference is its crystal, relaxed in each functional: face-centred cubic Pd (μB an atom: 0.4 in r²SCAN, 0.2 in PBEsol, 0.4 in RPBE, though the real metal is no magnet); body-centred cubic W. A rate is (kT/h) exp(−barrier/kT), with that prefactor assumed, for a guest that is already at the start. It ignores the hop back, and so is no rate of diffusion. Neighbours lie within 0.45 Å of the sum of the two covalent radii. Charges and volumes are Bader's, and are null where the program warned of unstable basins at or beside the guest, and for Be, whose charges proved erratic. Moments are Hirshfeld's, and in a host that is otherwise no magnet a small one on the cell alone may be an artefact. atoms_near lists those within 3.6 Å of the guest, by their x, y and z from it in Å. band is at the one k-point, and gives each image's distance of the guest from its start in Å, and its energy in eV. Of the other bands, an unfinished one was usually stopped as too high, so its top is no saddle, and one to no well ends under 0.05 eV below its top. band's_warnings are the program's own codes. estimated_change_at_a_relaxed_volume_eV comes from the pressures and the bulk modulus, and isn't included in any value.", "lab_check": "This sort of host hasn't been checked. In metallic glasses, changes between guests in the main method's mean activation over the host's own atom missed those in measured activation energies of diffusion by 105% of their size.", "known_errors": "Sites differ, and one guest's barriers in one host scatter by a median 60% of their mean. A missed path leaves a barrier too high. Twice as many bowed paths from another seed moved 48 barriers by a mean of 0.000 eV (0.0% of their mean size). Going from the one k-point to the mesh moved 1309 barriers of voids and vacancies by a mean of 0.05 eV (5% of their mean size), and a 3×3×3 mesh then moved 16 voids' barriers by a mean of 0.02 eV (1% of their mean size). VASP's r²SCAN, on the same structures, differed from 23 barriers by a mean of 0.005 eV (0.5% of their mean size). The test of a top's order left 13 voids' barriers unchanged, 12 of them in metallic glasses. Three more, in trial cells of nitrides, gave no comparison, as the repeat found a lower start. No larger cell was tried.", "the_host": {"cells": "3 periodic cells with no surface, chosen from four or five for a low energy and no strong Bragg peak, though so small a cell can be partly ordered or demixed. Learned potentials quenched them from the melt (NEP89, under 1 GPa, at about 10 and 200 K/ps; PET-MAD-S 1.6 at about 400 K/ps), with springs to keep hot anions from pairing. The learned PET-MAD-S 1.6 annealed each briefly and kept whichever of 630 or more local disturbances, swaps of unlike atoms among them, lowered it, and r²SCAN relaxed it to about zero stress. Such a glass can still settle further, and a deposited film can be more porous, less pure or crystalline.", "atoms_in_a_cell": {"B": 22, "N": 18, "W": 70}, "in_r²SCAN_without_spin": {"density_g_cm3": 16.06, "one_cell's_rough_bulk_modulus_GPa": 290, "states_at_the_Fermi_level_per_eV_and_atom": 0.43, "mean_Bader_charges_e": {"B": -0.95, "N": -1.54, "W": 0.7}}}, "over_the_hops": {"on_W_sites": {"substitution_energy_eV": {"count": 4, "mean": {"r²SCAN": 0.5, "PBEsol": 0.44, "RPBE": 0.46}, "r²SCAN's_range": [0.22, 0.82], "r²SCAN's_standard_error": 0.14, "methods'_agreement_beyond_0.05_eV": {"on_each_member's_sign": {"agree": 3, "disagree": 0, "too_close_to_tell": 1}, "on_each_pair's_order": {"agree": 6, "disagree": 0}}}, "binding_to_the_vacancy_eV": {"count": 4, "mean": {"r²SCAN": 0.34, "PBEsol": 0.31, "RPBE": 0.35}, "r²SCAN's_range": [-0.01, 0.66], "r²SCAN's_standard_error": 0.17, "methods'_agreement_beyond_0.05_eV": {"on_each_member's_sign": {"agree": 3, "disagree": 0, "too_close_to_tell": 1}, "on_each_pair's_order": {"agree": 5, "disagree": 0, "too_close_to_tell": 1}}}, "barrier_eV": {"count": 4, "mean": {"r²SCAN": 0.36, "PBEsol": 0.32, "RPBE": 0.29}, "r²SCAN's_range": [0.07, 0.7], "r²SCAN's_standard_error": 0.13, "methods'_agreement_beyond_0.05_eV": {"on_each_member's_sign": {"agree": 3, "disagree": 0, "too_close_to_tell": 1}, "on_each_pair's_order": {"agree": 6, "disagree": 0}}}, "activation_over_the_host's_own_atom_eV": {"count": 4, "mean": {"r²SCAN": -0.86, "PBEsol": -0.73, "RPBE": -0.81}, "r²SCAN's_range": [-1.23, -0.16], "r²SCAN's_standard_error": 0.25, "methods'_agreement_beyond_0.05_eV": {"on_each_member's_sign": {"agree": 3, "disagree": 0, "too_close_to_tell": 1}, "on_each_pair's_order": {"agree": 5, "disagree": 1}}}}}, "hops": [{"hop": 1, "cell": 2, "between_sites_of": "W", "barrier_eV": {"r²SCAN": 0.7, "PBEsol": 0.66, "RPBE": 0.63}, "end_over_start_eV": {"r²SCAN": 0.11, "PBEsol": 0.05, "RPBE": 0.08}, "substitution_energy_eV": {"r²SCAN": 0.33, "PBEsol": 0.34, "RPBE": 0.34}, "binding_to_the_vacancy_eV": {"r²SCAN": 0.6, "PBEsol": 0.55, "RPBE": 0.62}, "activation_over_the_host's_own_atom_eV": {"r²SCAN": -0.9, "PBEsol": -0.6, "RPBE": -0.77}, "barrier_of_the_host's_own_atom_eV": {"r²SCAN": 1.01, "PBEsol": 0.71, "RPBE": 0.78}, "vacancy's_formation_energy_with_no_guest_eV": {"r²SCAN": 1.49, "PBEsol": 1.82, "RPBE": 1.51}, "log10_of_the_hop's_rate_per_s": {"100 °C": {"r²SCAN": 3.4, "PBEsol": 4.0, "RPBE": 4.4, "spread": 1.0}, "400 °C": {"r²SCAN": 7.9, "PBEsol": 8.2, "RPBE": 8.4, "spread": 0.5}}, "in_r²SCAN": {"with_no_vacancy": {"distance_from_the_site_Å": 0.1, "neighbours": {"B": {"count": 2, "shortest_Å": 2.15, "mean_Å": 2.25}, "N": {"count": 1, "shortest_Å": 2.13, "mean_Å": 2.13}, "W": {"count": 9, "shortest_Å": 2.7, "mean_Å": 2.92}}, "charge_e": -0.27, "volume_Å³": 14.9, "moment_μB": 0.0}, "at_the_start": {"neighbours": {"B": {"count": 2, "shortest_Å": 2.18, "mean_Å": 2.2}, "N": {"count": 1, "shortest_Å": 2.26, "mean_Å": 2.26}, "W": {"count": 8, "shortest_Å": 2.75, "mean_Å": 2.91}}, "charge_e": -0.25, "volume_Å³": 16.1, "moment_μB": 0.0, "atoms_near": "B -1.27 0.10 1.78; B 0.36 2.15 -0.42; N -0.52 -0.82 -2.04; W -0.02 2.15 1.72; W 1.67 -0.47 -2.18; W -0.74 -2.32 1.37; W -0.34 1.39 -2.42; W -2.10 1.87 0.22; W -2.12 -1.81 -0.94; N 2.73 -1.06 -0.52; N 0.94 -2.83 0.25; W 0.66 -0.15 3.04; W 2.27 -1.81 1.44; B -3.38 0.17 -1.11"}, "at_the_top": {"neighbours": {"B": {"count": 2, "shortest_Å": 2.14, "mean_Å": 2.37}, "N": {"count": 1, "shortest_Å": 2.23, "mean_Å": 2.23}, "W": {"count": 9, "shortest_Å": 2.64, "mean_Å": 3.07}}, "charge_e": -0.11, "volume_Å³": 16.1, "moment_μB": 0.0, "atoms_near": "B -0.80 1.85 -0.71; N 1.61 -1.35 -0.75; B -2.19 -0.21 1.40; W -1.11 1.89 1.48; W 0.62 -0.86 -2.48; W 1.28 -2.21 1.23; W -0.37 -0.46 2.81; B 1.91 -0.33 2.16; B 2.09 1.64 -1.28; N -1.64 -1.20 -2.34; W -1.37 0.95 -2.65; N -0.05 -3.16 -0.04; W -1.71 -2.62 1.05; W 0.97 3.20 0.02; W 1.24 1.95 2.48; W -3.11 1.51 -0.10; W 3.21 -0.19 -1.31; B -0.34 2.87 -1.99"}, "moving_most_across_the_top": "the guest", "at_the_end": {"neighbours": {"B": {"count": 3, "shortest_Å": 2.22, "mean_Å": 2.3}, "N": {"count": 1, "shortest_Å": 2.24, "mean_Å": 2.24}, "W": {"count": 8, "shortest_Å": 2.69, "mean_Å": 2.86}}, "charge_e": -0.24, "volume_Å³": 15.5, "moment_μB": 0.0}, "jump_Å": 2.04, "neighbours_left_behind": 6, "other_atoms_that_moved_over_1_Å": [], "band": [[0.0, 0.0], [0.0, 0.14], [0.2, 0.17], [0.7, 0.41], [1.1, 0.64], [1.6, 0.3], [2.0, 0.08]], "moved_with_spin": false, "rise_in_the_cell's_pressure_from_start_to_top_GPa": -0.26, "estimated_change_at_a_relaxed_volume_eV": {"barrier": -0.01}}}, {"hop": 2, "cell": 2, "between_sites_of": "W", "barrier_eV": {"r²SCAN": 0.07, "PBEsol": 0.05, "RPBE": 0.04}, "end_over_start_eV": {"r²SCAN": -0.87, "PBEsol": -0.87, "RPBE": -0.83}, "substitution_energy_eV": {"r²SCAN": 0.82, "PBEsol": 0.76, "RPBE": 0.76}, "binding_to_the_vacancy_eV": {"r²SCAN": 0.11, "PBEsol": 0.09, "RPBE": 0.13}, "activation_over_the_host's_own_atom_eV": {"r²SCAN": -1.23, "PBEsol": -1.06, "RPBE": -1.13}, "barrier_of_the_host's_own_atom_eV": {"r²SCAN": 1.18, "PBEsol": 1.02, "RPBE": 1.04}, "vacancy's_formation_energy_with_no_guest_eV": {"r²SCAN": 1.67, "PBEsol": 1.92, "RPBE": 1.61}, "log10_of_the_hop's_rate_per_s": {"100 °C": {"r²SCAN": 12.0, "PBEsol": 12.3, "RPBE": 12.3, "spread": 0.3}, "400 °C": {"r²SCAN": 12.6, "PBEsol": 12.8, "RPBE": 12.8, "spread": 0.2}}, "in_r²SCAN": {"with_no_vacancy": {"distance_from_the_site_Å": 0.1, "neighbours": {"B": {"count": 3, "shortest_Å": 2.36, "mean_Å": 2.55}, "N": {"count": 1, "shortest_Å": 2.23, "mean_Å": 2.23}, "W": {"count": 10, "shortest_Å": 2.61, "mean_Å": 2.87}}, "charge_e": -0.36, "volume_Å³": 14.6, "moment_μB": 0.0}, "at_the_start": {"neighbours": {"B": {"count": 2, "shortest_Å": 2.36, "mean_Å": 2.46}, "N": {"count": 1, "shortest_Å": 2.13, "mean_Å": 2.13}, "W": {"count": 10, "shortest_Å": 2.69, "mean_Å": 2.96}}, "charge_e": -0.23, "volume_Å³": 15.8, "moment_μB": 0.0, "atoms_near": "N 1.72 -0.50 -1.16; B -2.34 -0.25 0.23; B -0.03 -2.54 0.30; W -1.44 1.09 1.99; W 0.44 -1.60 -2.17; W 0.42 2.24 -1.53; B -0.64 2.65 0.39; W -1.48 -1.61 1.83; W -1.68 0.36 -2.28; W -1.83 -2.12 -0.95; W 2.93 0.53 0.10; W 1.25 2.33 1.59; B 0.50 0.88 2.96; W -2.69 1.96 -0.35; W 2.43 -2.29 -0.40"}, "at_the_top": {"neighbours": {"B": {"count": 2, "shortest_Å": 2.34, "mean_Å": 2.46}, "N": {"count": 1, "shortest_Å": 2.18, "mean_Å": 2.18}, "W": {"count": 8, "shortest_Å": 2.7, "mean_Å": 2.93}}, "charge_e": -0.21, "volume_Å³": 16.7, "moment_μB": 0.0, "atoms_near": "N 1.31 -0.15 -1.74; B -0.43 -2.28 -0.26; B 0.09 1.06 2.35; W -1.88 1.35 1.39; W -1.96 -1.34 1.29; W 2.58 0.78 -0.46; B -2.81 0.02 -0.32; W 0.82 2.60 1.04; W 0.00 -1.27 -2.67; W 1.97 -2.02 -0.95; B -1.07 2.90 -0.18; W 0.01 2.40 -2.04; W -2.25 -1.86 -1.49; W -2.13 0.59 -2.80"}, "moving_most_across_the_top": "the guest", "at_the_end": {"neighbours": {"B": {"count": 2, "shortest_Å": 2.19, "mean_Å": 2.35}, "W": {"count": 9, "shortest_Å": 2.63, "mean_Å": 2.98}}, "charge_e": -0.39, "volume_Å³": 17.6, "moment_μB": 0.0}, "jump_Å": 2.14, "neighbours_left_behind": 7, "other_atoms_that_moved_over_1_Å": [], "band": [[0.0, 0.0], [0.3, 0.05], [0.7, 0.1], [1.1, -0.02], [1.4, -0.34], [1.7, -0.68], [1.9, -0.89], [2.1, -0.95]], "moved_with_spin": false, "rise_in_the_cell's_pressure_from_start_to_top_GPa": -0.36, "estimated_change_at_a_relaxed_volume_eV": {"barrier": -0.01}}}, {"hop": 3, "cell": 3, "between_sites_of": "W", "barrier_eV": {"r²SCAN": 0.27, "PBEsol": 0.16, "RPBE": 0.12}, "end_over_start_eV": {"r²SCAN": -0.43, "PBEsol": -0.54, "RPBE": -0.48}, "substitution_energy_eV": {"r²SCAN": 0.62, "PBEsol": 0.63, "RPBE": 0.53}, "binding_to_the_vacancy_eV": {"r²SCAN": 0.66, "PBEsol": 0.62, "RPBE": 0.64}, "activation_over_the_host's_own_atom_eV": {"r²SCAN": -1.16, "PBEsol": -1.2, "RPBE": -1.16}, "barrier_of_the_host's_own_atom_eV": {"r²SCAN": 0.77, "PBEsol": 0.74, "RPBE": 0.65}, "vacancy's_formation_energy_with_no_guest_eV": {"r²SCAN": 1.85, "PBEsol": 2.05, "RPBE": 1.83}, "log10_of_the_hop's_rate_per_s": {"100 °C": {"r²SCAN": 9.3, "PBEsol": 10.8, "RPBE": 11.2, "spread": 1.9}, "400 °C": {"r²SCAN": 11.2, "PBEsol": 12.0, "RPBE": 12.2, "spread": 1.0}}, "in_r²SCAN": {"with_no_vacancy": {"distance_from_the_site_Å": 0.4, "neighbours": {"N": {"count": 2, "shortest_Å": 2.42, "mean_Å": 2.43}, "W": {"count": 10, "shortest_Å": 2.6, "mean_Å": 2.89}}, "charge_e": -0.44, "volume_Å³": 16.0, "moment_μB": 0.0}, "at_the_start": {"neighbours": {"N": {"count": 1, "shortest_Å": 2.25, "mean_Å": 2.25}, "W": {"count": 10, "shortest_Å": 2.6, "mean_Å": 2.96}}, "charge_e": -0.43, "volume_Å³": 17.7, "moment_μB": 0.0, "atoms_near": "N -0.51 1.87 -1.14; W -0.05 -2.59 -0.25; W -0.06 -1.53 2.32; W 0.81 2.60 0.67; N 1.84 0.85 -1.96; W -1.86 2.15 0.33; W -0.26 1.09 2.66; W 2.32 -1.69 0.51; W -1.94 0.75 -2.24; W 2.96 0.94 -0.18; B 1.58 -2.10 -1.73; W 0.83 -0.56 -3.11; W -2.47 -1.83 -1.17"}, "at_the_top": {"neighbours": {"N": {"count": 1, "shortest_Å": 2.51, "mean_Å": 2.51}, "W": {"count": 9, "shortest_Å": 2.59, "mean_Å": 2.92}}, "charge_e": -0.52, "volume_Å³": 18.3, "moment_μB": 0.0, "atoms_near": "N 0.20 2.06 -1.43; W 0.71 -2.44 -0.51; W 0.72 -1.42 2.12; W -1.15 2.40 0.05; W 0.48 1.21 2.45; W -1.79 -1.77 -1.40; W -1.19 0.89 -2.57; W 1.51 2.64 0.40; W -3.15 0.57 -0.48; W 3.06 -1.56 0.28; N 2.59 0.94 -2.16; B -3.11 -1.55 0.43; W -2.24 1.47 2.28"}, "moving_most_across_the_top": "the guest", "at_the_end": {"neighbours": {"B": {"count": 1, "shortest_Å": 2.58, "mean_Å": 2.58}, "W": {"count": 10, "shortest_Å": 2.62, "mean_Å": 2.81}}, "charge_e": -0.7, "volume_Å³": 17.1, "moment_μB": 0.0}, "jump_Å": 1.88, "neighbours_left_behind": 5, "other_atoms_that_moved_over_1_Å": [], "band": [[0.0, 0.0], [0.1, 0.02], [0.5, 0.17], [0.8, 0.26], [1.2, 0.1], [1.6, -0.18], [1.8, -0.33], [1.9, -0.38]], "moved_with_spin": false, "rise_in_the_cell's_pressure_from_start_to_top_GPa": 0.12, "estimated_change_at_a_relaxed_volume_eV": {"barrier": 0.01}}}, {"hop": 4, "cell": 3, "between_sites_of": "W", "barrier_eV": {"r²SCAN": 0.42, "PBEsol": 0.41, "RPBE": 0.37}, "end_over_start_eV": {"r²SCAN": -0.72, "PBEsol": -0.66, "RPBE": -0.6}, "substitution_energy_eV": {"r²SCAN": 0.22, "PBEsol": 0.04, "RPBE": 0.22}, "binding_to_the_vacancy_eV": {"r²SCAN": -0.01, "PBEsol": -0.03, "RPBE": 0.02}, "activation_over_the_host's_own_atom_eV": {"r²SCAN": -0.16, "PBEsol": -0.04, "RPBE": -0.21}, "barrier_of_the_host's_own_atom_eV": {"r²SCAN": 0.58, "PBEsol": 0.49, "RPBE": 0.55}, "vacancy's_formation_energy_with_no_guest_eV": {"r²SCAN": 2.36, "PBEsol": 2.52, "RPBE": 2.25}, "log10_of_the_hop's_rate_per_s": {"100 °C": {"r²SCAN": 7.3, "PBEsol": 7.4, "RPBE": 7.9, "spread": 0.6}, "400 °C": {"r²SCAN": 10.0, "PBEsol": 10.1, "RPBE": 10.4, "spread": 0.4}}, "in_r²SCAN": {"with_no_vacancy": {"distance_from_the_site_Å": 0.1, "neighbours": {"B": {"count": 4, "shortest_Å": 2.12, "mean_Å": 2.19}, "W": {"count": 9, "shortest_Å": 2.72, "mean_Å": 2.93}}, "charge_e": -0.59, "volume_Å³": 14.8, "moment_μB": 0.0}, "at_the_start": {"neighbours": {"B": {"count": 4, "shortest_Å": 2.16, "mean_Å": 2.2}, "W": {"count": 8, "shortest_Å": 2.69, "mean_Å": 2.95}}, "charge_e": -0.58, "volume_Å³": 15.9, "moment_μB": 0.0, "atoms_near": "B -1.93 -0.02 -0.96; B 1.88 0.18 1.05; B -0.14 0.92 2.02; B -0.07 -2.18 0.53; W 0.36 -0.79 -2.54; W -1.85 -1.09 1.70; W 2.11 1.41 -1.19; W 2.22 -1.73 -0.29; W -1.02 2.74 0.66; W -1.75 -2.38 -0.86; W 0.83 -1.55 2.58; W 1.74 2.54 1.26; B 0.72 3.25 -0.55"}, "at_the_top": {"neighbours": {"B": {"count": 3, "shortest_Å": 2.1, "mean_Å": 2.27}, "W": {"count": 7, "shortest_Å": 2.66, "mean_Å": 2.91}}, "charge_e": -0.39, "volume_Å³": 16.4, "moment_μB": 0.0, "atoms_near": "B -1.52 -1.34 -0.53; B 0.91 2.10 -0.03; B 0.43 -0.35 2.36; W -1.10 2.16 1.11; W 2.56 0.19 -0.72; B 2.06 -0.96 1.45; W -1.26 -1.86 1.73; W 0.64 -1.99 -1.94; W 2.03 1.45 1.69; W -2.92 0.63 -0.56; N -2.64 0.90 1.43; W -0.56 2.95 -1.35; B 0.31 -3.24 0.77"}, "moving_most_across_the_top": "the guest", "at_the_end": {"neighbours": {"B": {"count": 2, "shortest_Å": 2.19, "mean_Å": 2.25}, "W": {"count": 9, "shortest_Å": 2.66, "mean_Å": 2.86}}, "charge_e": -0.66, "volume_Å³": 16.7, "moment_μB": 0.0}, "jump_Å": 2.33, "neighbours_left_behind": 8, "other_atoms_that_moved_over_1_Å": [], "band": [[0.0, 0.0], [0.4, 0.19], [0.9, 0.3], [1.3, 0.44], [1.7, 0.23], [2.1, -0.41], [2.3, -0.7], [2.3, -0.73], [2.3, -0.71]], "band's_warnings": ["neb_end_point"], "moved_with_spin": false, "rise_in_the_cell's_pressure_from_start_to_top_GPa": -0.1, "estimated_change_at_a_relaxed_volume_eV": {"barrier": -0.01}}}], "run_times": ["r²SCAN relaxations and elastic bands in our DFT code, for a hop into a vacancy, 4 runs (109 atoms): 33 to 39 s each on one H200.", "searches for lower electronic states, and single points in r²SCAN, PBEsol and RPBE, in our DFT code, 7 runs (109 to 110 atoms): 34 to 102 s each on one H200.", "a search for paths on the learned potential PET-MAD-S 1.6, 4 runs (109 atoms): 412 to 616 s each on 4 vCPUs (AMD EPYC, Intel Xeon).", "r²SCAN relaxations and elastic bands in our DFT code, for a hop into a vacancy, 4 runs (109 atoms): 31 to 37 s each on one H100.", "searches for lower electronic states, and single points in r²SCAN, PBEsol and RPBE, in our DFT code, 8 runs (109 to 110 atoms): 31 to 93 s each on one H100.", "r²SCAN relaxations in our DFT code, of a guest on the host's site, 4 runs (110 atoms): 127 to 221 s each on 8 vCPUs (AMD EPYC 9755, Intel Xeon 6975P-C).", "r²SCAN relaxation of an element's crystal in our DFT code, 2 runs (1 atoms): 9 s each on 8 vCPUs (AMD EPYC).", "PBEsol relaxation of an element's crystal in our DFT code, 2 runs (1 atoms): 7 to 9 s each on 8 vCPUs (AMD EPYC).", "RPBE relaxation of an element's crystal in our DFT code, 2 runs (1 atoms): 8 s each on 8 vCPUs (AMD EPYC)."]}